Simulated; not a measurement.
{"formula": "CaCdCl4", "space_group": "P2/m", "property": "orbital make-up of the electronic states", "method": {"name": "r²SCAN+rVV10, with Löwdin's projections of the states", "program": "our DFT code", "known_error": "In our tests on 61 crystals, our DFT code and VASP agreed within 0.05 eV on a centre and 1 point on a share nine times in ten, but another choice of orbitals often changes a share by 10 to 60% of itself, and typically moves a centre by 0.1 eV, or by 0.3 for an early metal's d and 0.7 for a metal's p."}, "notes": ["Our DFT code projects the states on free atoms' orbitals, made orthogonal by Löwdin's method, and our own script averages over energy, so counts and shares are approximate.", "A shell's centre is the mean energy of the middle 80% of its filled states, over all its element's atoms, and its marks are the means around their 10% and 90% points. Its count includes its share of the bonds, so a formally empty shell has one too.", "In our tests against measurement (in arXiv:1505.05245 and arXiv:2007.11150), r²SCAN put the d states of Zn and Cd 1.6 to 3.2 eV too high.", "Energies are from the valence-band top, and states are counted down to −17 eV. A shell may have gaps between its marks, so its centre is a mean and needn't be a level. Weight in a distant band can pull a mark far out, and the centre too.", "The shares of the highest filled and the lowest empty state are means over any states that are degenerate with them. Those within 0.3 eV can differ, since a flatter band nearby can outweigh that state.", "The empty d shell of Ca is projected on for the shares, and not for the counts.", "The d shell of Ca is wide enough to take in part of the neighbours' states, so its weight in the filled states can be too high.", "The remaining notes are on the crystal's structure and ground state.", "The gap of a halide in r²SCAN+rVV10 is typically 25 to 35% too narrow, by our tests."], "caution": "Some of these results are doubtful; see the notes after them.", "values": {"filled_shells": {"Cd 4d": {"electrons_per_atom": 10.0, "centre_eV": -6.3, "lower_mark_eV": -6.5, "upper_mark_eV": -5.9}, "Cl 3p": {"electrons_per_atom": 5.7, "centre_eV": -1.2, "lower_mark_eV": -2.5, "upper_mark_eV": -0.2}}, "shares_within_0.3_eV_of_the_valence_band_top_percent": {"Cl 3p": 94, "Cd 4d": 4, "Ca 3d": 1, "the rest": 1}, "shares_within_0.3_eV_of_the_conduction_band_bottom_percent": {"Cl 3p": 14, "Ca 3d": 6, "the rest": 80}, "shares_of_the_highest_filled_state_percent": {"Cl 3p": 98, "Cd 4d": 1, "the rest": 1}, "shares_of_the_lowest_empty_state_percent": {"Cl 3p": 12, "Ca 3d": 6, "the rest": 83}}, "structure": {"cell": {"a": 6.812, "b": 3.946, "c": 5.82, "beta": 89.8}, "sites": [["Ca", "1a", 0, 0, 0], ["Cd", "1e", 0.5, 0.5, 0], ["Cl", "2m", 0.3428, 0, 0.2439], ["Cl", "2n", 0.1753, 0.5, 0.7513]], "relaxed_in": "r²SCAN+rVV10", "starting_structure": "a calculated one from the Alexandria database"}, "ground_state": {"method": "r²SCAN+rVV10", "program": "our DFT code", "energy_above_hull_meV_per_atom": 29, "magnetic_order": "none"}, "notes_on_the_results": {"notes": ["The rest of the states lies in shells that aren't named, such as most elements' outer s, or in no orbital, as between the atoms. At the conduction-band bottom it is so large that the named shells are a poor description. Most metals' empty p shells aren't projected on, so their neighbours' counts and shares take in part of that weight.", "The remaining notes are on the crystal's structure and ground state.", "The crystal's relaxation moved far from the starting structure."]}, "run_times": {"this_property": ["Our DFT code, r²SCAN+rVV10 single point with density of states, 2 runs (6 atoms, 140 k-points, 1,120-point k-mesh for the density of states): 14 to 16 s each on 16 vCPUs (Intel Xeon).", "Of these, the runs added for the analysis of the shells (methods run: r²SCAN+rVV10) used 4.3 vCPU-minutes.", "Of these, the runs added for the analysis of the band edges (methods run: r²SCAN+rVV10) used 3.7 vCPU-minutes.", "A calculation may also rest on runs that weren't added for it."]}}